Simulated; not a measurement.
{"material": "amorphous Bi₃₅La₅Te₆₀ oxide", "family": "optical oxide films and glasses", "design": {"base": "Te", "second": "La", "second_percent": 5, "third": "Bi", "third_percent": 35, "fourth": null, "fourth_percent": 0}, "nominal_atomic_percent": {"Bi": 12.5, "La": 1.79, "O": 64.29, "Te": 21.43}, "method": "One cell of this glass, which learned potentials quenched from the melt and DFT then relaxed. One cell's values scatter about the glass's. Springs kept the hot anions from pairing. So fast a quench leaves more disorder than a real glass has, and the composition may really crystallise or unmix. VASP then calculated the cells in r²SCAN+rVV10 at one k-point, without spin. A cell counts as relaxed if no force is over 0.15 eV/Å. A learned potential proposes how the ions follow a strain or a field, and directions in which it slides are pinned. That can leave one cell's modulus a fifth too high. The moduli are Voigt's averages, an upper bound. Neighbours are counted within 1.32 times the cation's usual distance to its three nearest anions, and their means are over the cations. The mean bond length averages each kind of bond's median. The formation energy is from the elements' crystals and molecules, whose runs had their own cutoff and k-meshes, with no correction. ε∞ and the Born charges are plain r²SCAN's. ε∞ and the Born charges are from our DFT code, by perturbation theory on a 3×3×3 mesh, and the ions' part of κ from its r²SCAN+rVV10 forces at one k-point. For the charges and the ions' part, our DFT code first relaxed each cell's atoms and volume again, in r²SCAN+rVV10. ε∞, the other values and any relaxed structure shown are of the cells as VASP had relaxed them. The spectrum is VASP's r²SCAN+U, with a U of 3 eV on La's 4f shell, in Dudarev's form. It is of independent electrons on a 2×2×2 mesh, with the empty bands raised by HSE06's shift from r²SCAN+U's levels. Tauc's line is fitted where α is 30,000 to 200,000 per cm, and no gap is given where it ends well below the cells' lowest transitions. The index is at 633 nm, from our DFT code's ε∞, with that spectrum's dispersion.", "check_against_measurements": {"summary": "Against measurements on dense films and bulk glasses of oxides and oxynitrides, this method's mean error, and its root-mean-square error in a change, were: density 1% low and 5% (45 cases); Young's modulus 18% low and 21% (29 cases); index 1% high and 3% (34 cases); dielectric constant κ 3% low and 37% (76 cases); Tauc gap 13% low and 23% (31 cases, and 1 with no value). Over amorphous materials of all sorts, they were 1% high and 2% for 50 bond lengths, and 1% high and 13% for 53 coordination numbers. No formation energy or thermal conductivity was compared. Those cases had ε∞, the Born charges and the forces from VASP, so the index and κ with our DFT code's haven't been compared with measurements. Those cases had no U on La, so the Tauc gap and the index with it haven't been compared with measurements.", "properties": {"density": {"bar": "met", "least_change_taken_as_resolved": "12%"}, "Young's modulus": {"bar": "missed, with an error in a change of 21% (23% among films), against a bar of 11% and 64% for predicting no change", "least_change_taken_as_resolved": "26%"}, "refractive index": {"bar": "missed, with an error in a change of 4.1% among films, against a bar of 3.5% and 19% for predicting no change", "least_change_taken_as_resolved": "7%"}, "dielectric constant κ": {"bar": "missed, with an error in a change of 37% (45% among films), against a bar of 15% and 90% for predicting no change", "least_change_taken_as_resolved": "57%"}, "Tauc gap": {"bar": "missed, with an error in a change of 23%, against a bar of 9% and 39% for predicting no change", "least_change_taken_as_resolved": "26%"}, "mean bond length": {"bar": "missed, with an error in a change of 2.7% among films, against a bar of 2% and 22% for predicting no change", "least_change_taken_as_resolved": "4%"}, "mean coordination number": {"bar": "missed, with an error in a change of 13% (15% among films), against a bar of 10% and 69% for predicting no change", "least_change_taken_as_resolved": "17%"}}}, "atoms_in_the_cell": {"Bi": 12, "La": 2, "O": 63, "Te": 21}, "density_g_per_cm3": 6.798, "youngs_modulus_gpa": null, "mean_coordination": 4.829, "mean_bond_length_angstrom": 2.183, "formation_energy_ev_per_atom": -1.364, "static_dielectric_constant": 29.009, "refractive_index": 2.272, "tauc_gap_ev": 3.608, "bulk_modulus_gpa": null, "shear_modulus_gpa": null, "electronic_dielectric_constant": 4.856, "hse06_gap_between_levels_at_gamma_ev": 3.832, "failures": [], "structure_from_the_learned_potential": {"cubic_cell_side_angstrom": 11.689, "positions_angstrom": {"Bi": [[6.306, 2.914, 5.404], [7.737, 5.802, 7.573], [0.699, 1.769, 11.602], [8.214, 8.278, 1.366], [3.533, 1.956, 8.267], [10.484, 8.971, 9.878], [3.091, 11.435, 2.711], [11.484, 0.621, 7.037], [0.54, 6.007, 3.182], [9.032, 0.241, 0.169], [9.522, 8.541, 4.963], [2.629, 7.512, 0.531]], "La": [[4.009, 4.314, 2.302], [0.504, 5.63, 7.767]], "O": [[2.907, 0.087, 6.936], [4.245, 1.023, 4.407], [8.657, 5.18, 9.963], [2.326, 7.362, 7.372], [5.188, 1.55, 6.863], [10.222, 8.806, 2.934], [9.216, 7.558, 11.056], [4.542, 0.667, 9.69], [11.282, 6.906, 9.736], [10.202, 5.899, 4.216], [7.859, 4.878, 5.399], [0.974, 7.797, 4.165], [9.477, 0.807, 7.854], [2.779, 7.084, 10.012], [2.953, 6.454, 2.943], [1.931, 2.944, 10.075], [0.539, 0.257, 10.066], [6.104, 8.541, 0.811], [5.195, 8.184, 3.793], [11.501, 2.676, 7.911], [6.303, 3.681, 2.694], [3.768, 4.064, 4.874], [2.801, 4.49, 7.482], [7.465, 6.123, 1.008], [3.783, 9.488, 11.392], [5.585, 4.528, 6.812], [11.435, 1.745, 5.23], [1.931, 3.088, 3.179], [3.283, 10.308, 4.62], [0.776, 11.67, 3.39], [8.263, 10.052, 9.865], [2.794, 9.116, 2.447], [6.686, 3.804, 11.581], [7.633, 2.826, 7.204], [0.731, 9.685, 8.364], [5.079, 11.033, 1.784], [7.966, 1.717, 1.441], [10.312, 2.083, 10.666], [1.013, 4.771, 5.244], [1.105, 9.306, 11.207], [4.736, 5.774, 0.459], [5.902, 8.484, 9.563], [2.23, 0.081, 0.32], [0.35, 7.561, 1.328], [9.832, 5.275, 7.046], [2.042, 5.12, 0.509], [8.094, 10.688, 1.806], [9.712, 0.109, 3.82], [10.271, 9.696, 0.372], [11.368, 7.592, 6.779], [10.818, 0.582, 1.261], [3.788, 3.04, 0.348], [5.021, 3.226, 9.495], [7.349, 1.551, 9.701], [7.93, 9.98, 4.581], [6.863, 7.343, 6.038], [4.747, 6.534, 8.147], [11.171, 4.448, 9.713], [8.884, 3.192, 3.588], [10.921, 10.118, 5.986], [8.511, 7.885, 8.186], [7.912, 7.411, 3.483], [7.544, 0.888, 5.548]], "Te": [[6.416, 5.663, 11.209], [0.807, 9.082, 6.577], [3.638, 8.014, 8.651], [3.082, 4.304, 10.785], [9.992, 3.045, 9.049], [11.606, 9.417, 1.724], [6.358, 6.772, 4.303], [7.236, 9.268, 8.506], [2.041, 3.166, 5.047], [2.061, 10.752, 10.397], [4.032, 5.538, 6.526], [9.687, 4.347, 5.198], [4.402, 11.457, 5.827], [7.563, 0.962, 7.561], [7.995, 3.569, 1.876], [7.804, 11.558, 3.58], [3.057, 8.114, 4.06], [5.488, 10.184, 0.155], [5.743, 1.926, 10.687], [11.153, 1.288, 3.286], [10.159, 5.839, 10.918]]}}, "structure_relaxed_by_dft": {"cubic_cell_side_angstrom": 11.65, "positions_angstrom": {"Bi": [[6.254, 2.876, 5.368], [7.683, 5.739, 7.546], [0.716, 1.775, 11.601], [8.207, 8.244, 1.357], [3.497, 1.996, 8.272], [10.472, 8.949, 9.847], [3.074, 11.422, 2.722], [11.476, 0.593, 7.019], [0.536, 5.944, 3.162], [9.018, 0.276, 0.092], [9.482, 8.478, 4.952], [2.633, 7.517, 0.527]], "La": [[4.006, 4.303, 2.319], [0.515, 5.588, 7.724]], "O": [[2.815, 0.157, 6.881], [4.243, 1.04, 4.416], [8.655, 5.135, 9.909], [2.344, 7.336, 7.35], [5.14, 1.562, 6.86], [10.182, 8.74, 2.903], [9.17, 7.513, 10.98], [4.52, 0.677, 9.67], [11.276, 6.877, 9.711], [10.174, 5.84, 4.208], [7.832, 4.859, 5.37], [0.963, 7.761, 4.137], [9.441, 0.761, 7.794], [2.885, 7.1, 9.979], [2.965, 6.439, 2.94], [1.892, 2.979, 10.031], [0.546, 0.247, 10.071], [6.084, 8.515, 0.795], [5.169, 8.166, 3.811], [11.478, 2.662, 7.886], [6.269, 3.633, 2.684], [3.765, 4.027, 4.857], [2.804, 4.486, 7.45], [7.425, 6.097, 1.008], [3.798, 9.519, 11.366], [5.568, 4.513, 6.782], [11.435, 1.726, 5.194], [1.944, 3.037, 3.171], [3.257, 10.298, 4.63], [0.779, 11.634, 3.369], [8.24, 9.991, 9.828], [2.782, 9.1, 2.452], [6.607, 3.814, 11.572], [7.621, 2.811, 7.18], [0.731, 9.66, 8.309], [5.085, 10.974, 1.843], [7.933, 1.707, 1.405], [10.294, 2.095, 10.643], [1.031, 4.736, 5.202], [1.134, 9.293, 11.19], [4.705, 5.787, 0.493], [5.885, 8.458, 9.488], [2.274, 0.11, 0.323], [0.343, 7.523, 1.31], [9.798, 5.202, 7.017], [1.954, 5.177, 0.479], [8.06, 10.655, 1.751], [9.674, 0.106, 3.786], [10.247, 9.647, 0.37], [11.33, 7.553, 6.755], [10.792, 0.581, 1.251], [3.658, 3.071, 0.387], [4.993, 3.233, 9.498], [7.33, 1.544, 9.773], [7.892, 9.927, 4.499], [6.839, 7.316, 6.009], [4.756, 6.537, 8.069], [11.139, 4.433, 9.665], [8.802, 3.138, 3.587], [10.867, 10.064, 5.972], [8.486, 7.837, 8.144], [7.877, 7.366, 3.466], [7.459, 0.831, 5.563]], "Te": [[6.361, 5.665, 11.189], [0.797, 9.038, 6.539], [3.667, 8.022, 8.587], [3.018, 4.331, 10.768], [9.975, 3.04, 9.019], [11.568, 9.361, 1.719], [6.326, 6.751, 4.282], [7.234, 9.23, 8.448], [2.045, 3.125, 5.034], [2.096, 10.733, 10.379], [4.026, 5.531, 6.489], [9.64, 4.297, 5.189], [4.343, 11.44, 5.842], [7.54, 0.95, 7.525], [7.963, 3.541, 1.878], [7.778, 11.5, 3.511], [3.035, 8.093, 4.046], [5.5, 10.183, 0.199], [5.711, 1.928, 10.686], [11.113, 1.278, 3.267], [10.134, 5.824, 10.867]]}}, "notes_on_the_results": {"why_null": "Values of youngs_modulus_gpa, bulk_modulus_gpa and shear_modulus_gpa that aren't known to be sound are left out."}, "run_times": ["r²SCAN response to a field in our DFT code, 8 runs (98 to 101 atoms): 36 to 52 s each on one H100.", "r²SCAN+rVV10 relaxation in our DFT code, 4 runs (98 to 101 atoms): 78 to 191 s each on 8 vCPUs (AMD EPYC, Intel Xeon).", "r²SCAN+rVV10 force constants in our DFT code, along moves proposed by the learned potential PET-MAD-S 1.6, 4 runs (98 to 101 atoms): 178 to 344 s each on 8 vCPUs (AMD EPYC, Intel Xeon)."]}